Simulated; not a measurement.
{"formula": "NbS3", "space_group": "P2_1/c", "property": "self-trapping of a carrier as a small polaron", "of": {"carrier": "electron"}, "method": {"name": "r²SCAN+rVV10 supercell at one k-point, searched from several distortions in PBEsol, with the carrier's self-interaction avoided by taking its energy from an orbital of the distorted, neutral cell and its forces from a run with a twentieth of it, and corrected for the cell's size", "program": "VASP 6.6.1, with our DFT code for the permittivities, and pydefect 0.10.1 for the correction", "known_error": "In 34 cases in oxides and halides, of which only three were free holes, it agreed with measurement on whether a carrier traps itself."}, "caution": "Some of these results are doubtful; see the notes after them.", "structure": {"cell": {"a": 6.755, "b": 4.995, "c": 18.222, "beta": 90.07}, "sites": [["Nb", "4e", 0.0973, 0.1346, 0.1723], ["Nb", "4e", 0.3508, 0.6351, 0.3231], ["S", "4e", 0.1144, 0.6348, 0.2184], ["S", "4e", 0.1328, 0.0729, 0.9184], ["S", "4e", 0.1324, 0.6701, 0.9219], ["S", "4e", 0.3661, 0.135, 0.272], ["S", "4e", 0.3763, 0.1646, 0.5928], ["S", "4e", 0.3772, 0.5673, 0.5937]], "relaxed_in": "r²SCAN+rVV10", "starting_structure": "a calculated one from the Open Quantum Materials Database"}, "values": {"trapping_energy_eV": null}, "ground_state": {"method": "r²SCAN+rVV10", "program": "our DFT code", "energy_above_hull_meV_per_atom": 21, "magnetic_order": "none"}, "notes_on_the_results": {"notes": ["The supercell has 128 atoms, and its images lie 12.1 Å apart. In that cell, at one mean-value k-point, away from Γ, VASP relaxed four starting distortions with PBEsol, and then with r²SCAN+rVV10 the lowest that stayed localised. In r²SCAN+rVV10, at that k-point, the undistorted cell's lowest empty orbital is 63% on Nb and 37% on S, counting only what lies within spheres about the atoms, which would miss much of it if it is s-like. The electron's level is the energy of the lowest empty orbital of the distorted, neutral cell.", "Self-trapping energy: not settled, since from one starting structure its level reached the other band edge, which a semilocal gap puts too near, and the method can't follow it there.", "In the lowest localised structure that was reached in PBEsol, by a relaxation that didn't finish, the electron costs 0.32 eV more than a free one at the conduction-band bottom, and its level lies 0.03 eV below that edge. That energy includes anything that the crystal would gain by the same distortion without the electron. These numbers, and the structure below, are only for information and may be wrong.", "12% of its orbital is on one S, with 12% on another S nearby. The first S's bond to S, of 2.02 Å, lengthens by 0.22 Å, and its 2 bonds to Nb, of 2.58 Å, shorten by 0.01 Å.", "These energies already include pydefect's correction for the cell's small size, mostly for the ions' polarisation beyond it. It lowers the electron's energy by 0.02 eV and deepens its level by 0.03 eV, but those parts depend on the supercell. The correction uses a high-frequency permittivity of 6.4 to 12.2 by axis, and a static permittivity of 6.5 to 13.2 by axis.", "The remaining notes are on the crystal's structure and ground state.", "The crystal lies 21 meV per atom above another structure of this formula, one from the Materials Project in space group P2_1/m.", "In r²SCAN+rVV10, a gap as narrow as this crystal's is often half the real one, or less."]}, "run_times": {"this_property": ["Our DFT code, r²SCAN single point (32 atoms, 16 k-points): 17 s on 4 vCPUs (AMD EPYC).", "Our DFT code, r²SCAN single point (32 atoms, 60 k-points): 17 s on 16 vCPUs (AMD EPYC).", "Our DFT code, r²SCAN single point with band energies, 3 runs (32 atoms, 40 k-points): from 16 s (bands at 9 k-points) to 35 s (bands at 97 k-points) on 16 vCPUs (AMD EPYC), summing to 74 s.", "Our DFT code, r²SCAN DFPT Γ-point phonons, permittivity and Born charges with their ground state (32 atoms, 60 k-points, further k-points of its own for the field's response): 9.7 min on 16 vCPUs (AMD EPYC).", "pydefect, finite-size charge corrections, 2 runs: 5 s each on 4 vCPUs."]}}